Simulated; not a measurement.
{"formula": "Cs2PaSI5", "space_group": "I4mm", "property": "Bader charges", "method": {"name": "r²SCAN+rVV10, with Bader's analysis of the density", "program": "our DFT code", "known_error": "In our tests on over 100 crystals, our DFT code's and VASP's mean charges of an element differed by 0.01 e in the median, and by about 0.3 e at most, in perchlorates, where our DFT code's match a calculation with all the electrons."}, "notes": ["A Bader charge is not an oxidation state: in a salt it's usually smaller, and in an alloy it also counts how the atoms share the space.", "Our own script averages the atoms' charges, and gives any maximum of the density on a bond between two like atoms of a non-metal or metalloid to those atoms.", "The values leave out spin–orbit coupling.", "The remaining notes are on the crystal's structure and ground state.", "Few compounds of Pa have been made, so a missing competing phase is likelier than usual.", "Where empty 5f levels set the gap, that in r²SCAN+rVV10 can be far narrower than a hybrid functional's, and we haven't tested it against measurement.", "With spin–orbit coupling a gap in r²SCAN+rVV10 is usually too narrow, so it needn't be nearer the real one than the gap without."], "values": {"mean_charges_e": {"Cs": 0.85, "Pa": 2.16, "S": -0.92, "I": -0.59}, "mean_basin_volumes_Å3": {"Cs": 41.0, "Pa": 20.5, "S": 40.4, "I": 49.7}}, "structure": {"cell": {"a": 8.274, "c": 11.433}, "sites": [["Cs", "4b", 0, 0.5, 0], ["Pa", "2a", 0, 0, 0.2323], ["S", "2a", 0, 0, 0.0234], ["I", "2a", 0, 0, 0.4973], ["I", "8c", 0.2437, 0.2437, 0.7511]], "relaxed_in": "r²SCAN+rVV10", "starting_structure": "a calculated one from the Alexandria database"}, "ground_state": {"method": "r²SCAN+rVV10", "program": "our DFT code", "energy_above_hull_meV_per_atom": 12, "magnetic_order": "none"}, "run_times": {"this_property": ["Our DFT code, r²SCAN+rVV10 single point with Bader charges (9 atoms, 5×5×5 k-mesh): 1.8 min on 4 vCPUs (Intel Xeon)."]}}